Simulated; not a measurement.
{"formula": "CaH2", "space_group": "Pnma", "property": "band gap under pressure", "method": {"name": "r²SCAN, from cells of slightly less and more volume with the shape and atoms relaxed, at 0 K", "program": "our DFT code", "known_error": "In our tests of r²SCAN on nine mostly stiff crystals without moments, the gap's dE/d ln V was on average 1.0 eV from the measured one and its dE/dP 7 meV per GPa, though a soft crystal's error per GPa can be many times that."}, "notes": ["The remaining notes are on the crystal's structure and ground state.", "The gap in r²SCAN is typically 20 to 30% too narrow, by our tests."], "caution": "Some of these results are doubtful; see the notes after them.", "values": {"gap_slope_with_pressure_meV_per_GPa": 2.0, "gap_slope_with_log_volume_eV": -0.1, "least_direct_gap_slope_with_log_volume_eV": -0.69, "hydrostatic_bulk_modulus_GPa": 48.8}, "structure": {"cell": {"a": 5.888, "b": 3.555, "c": 6.759}, "sites": [["Ca", "4c", 0.2392, 0.25, 0.1111], ["H", "4c", 0.3557, 0.25, 0.4278], ["H", "4c", 0.4737, 0.25, 0.8238]], "relaxed_in": "r²SCAN", "starting_structure": "a measured one from the Crystallography Open Database"}, "ground_state": {"method": "r²SCAN", "program": "our DFT code", "energy_above_hull_meV_per_atom": 0, "band_gap_eV": 3.51, "magnetic_order": "none"}, "notes_on_the_results": {"notes": ["With 2% less and more volume (steps of 0.02 in ln V), and the shape and atoms relaxed, the pressure changes by +1.01 and −0.94 GPa, which is a bulk modulus of 48.8 GPa. Each 1% of volume changes a by 0.38%, b by 0.33% and c by 0.29%.", "The r²SCAN gap changes by +2 meV when squeezed and by −1 meV when stretched, so dE/d ln V is −0.10 eV and dE/dP is 2.0 meV per GPa.", "The least direct gap changes by +13 meV when squeezed and by −15 meV when stretched, so its dE/d ln V is −0.69 eV and its dE/dP is 14.2 meV per GPa.", "A slope of under 1 eV in the volume is within the method's error, so even its sign is unsure.", "The remaining notes are on the crystal's structure and ground state.", "Only estimates put some other structures of this formula higher, so one may still be lower. They rest partly on a stored DFT result in VASP's r²SCAN, shifted by a fit to the scale of our DFT code's r²SCAN, and partly on a structure that a learned potential relaxed, and DFT didn't."]}, "run_times": {"this_property": ["Our DFT code, r²SCAN relaxation in a fixed cell, 6 runs (12 atoms, 280 k-points): from 6 s (1 step) to 10 s (3 steps) on 16 vCPUs (AMD EPYC), summing to 48 s.", "Our DFT code, r²SCAN single point with band energies, 3 runs (12 atoms, 60 k-points, bands at 59 k-points): 8 s each on 4 vCPUs (AMD EPYC), summing to 24 s.", "Together these used 14 vCPU-minutes."]}}